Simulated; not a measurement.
{"formula": "CuNiZrTe3", "space_group": "C2/m", "property": "relaxed structure and formation energy", "method": {"name": "r²SCAN", "program": "dft", "known_error": "On magnetic metals in our tests, it missed measured formation enthalpies by 0.08 eV per atom and volumes by 2% on average. Its competing phases and elements may have used any of our builds. Put on one zero, their energies agreed within 0.13 meV per atom in nine of ten, but about one magnetic run in fifty ended in another state."}, "notes": ["A learned potential took the relaxation's first steps, and DFT finished it. No distortion of lower symmetry was looked for, except any that an order of spins or orbitals brings, so the crystal may be unstable against one.", "The values with spin–orbit coupling rest on a further run, with no atom moved and the spins started along c. All the others leave it out.", "The hull is built from a list of measured and predicted phases of these elements, in the same method. Most of those were relaxed by a learned potential and then loosely by DFT, which in a few left the potential's cell as it was.", "In our tests the cohesive energies of 22 transition metals missed by 0.4 eV per atom on average, and a compound carries its elements' errors in proportion.", "The states at the Fermi level are averaged over about 0.1 eV.", "A label such as Te1 counts that element's sites, in the structure's order.", "Our list of phases has no other structure of this formula, so none was compared.", "r²SCAN can give a metal moments that are too large, or that the real one lacks, and can choose the wrong order."], "caution": "Some of these results are doubtful; see the notes after them.", "values": {"formation_energy_eV_per_atom": -0.569, "energy_above_hull_meV_per_atom": 40, "cohesive_energy_eV_per_atom": 4.08, "band_gap_eV": 0.0, "states_at_fermi_level_per_eV_per_atom": 0.41, "unenhanced_sommerfeld_coefficient_mJ_per_K2_per_mol_of_atoms": 0.97, "density_g_per_cm3": 6.65, "volume_Å3_per_atom": 24.8, "magnetic_order": "antiferromagnetic", "kind_of_order_is_decided_in_this_method": true, "net_moment_μB_per_formula_unit": 0.0, "formation_energy_with_spin_orbit_eV_per_atom": -0.562, "band_gap_with_spin_orbit_eV": 0.0, "states_at_fermi_level_with_spin_orbit_per_eV_per_atom": 0.39, "dimensions_of_bonding": 3, "is_polar": false, "nearest_neighbours_Å": {"Ni–Te": 2.56, "Cu–Te": 2.57, "Zr–Te": 2.78}, "neighbours": {"Cu": "4 Te (1 at 2.57, 2 at 2.59 and 1 at 2.66 Å), 1 Cu at 2.72 Å and 2 Zr at 3.04 Å [CuTe₄ tetrahedron, angles 99 to 118°]", "Ni": "4 Te (2 at 2.56, 1 at 2.57 and 1 at 2.60 Å), 2 Ni at 2.59 Å and 1 Zr at 2.80 Å [NiTe₄ tetrahedron, angles 99 to 120°]", "Zr": "6 Te at 2.78 to 3.08 Å, 1 Ni at 2.80 Å and 2 Cu at 3.04 Å [ZrTe₆ octahedron, uneven bonds, angles 80 to 103°]", "Te1": "2 Cu at 2.57 and 2.66 Å and 2 Zr at 2.87 Å", "Te2": "3 Ni (2 at 2.56 and 1 at 2.60 Å) and 3 Zr (2 at 3.06 and 1 at 3.08 Å)", "Te3": "1 Ni at 2.57 Å, 2 Cu at 2.59 Å and 1 Zr at 2.78 Å"}, "lowest_mixture_of_other_formulas": [{"formula": "Cu2ZrTe3", "space_group": "C2/m", "share_of_atoms": 0.5, "formation_energy_eV_per_atom": -0.607, "structure_is_from": "the Materials Project"}, {"formula": "Ni5Zr3Te6", "space_group": "Cm", "share_of_atoms": 0.292, "formation_energy_eV_per_atom": -0.709, "structure_is_from": "our own calculations"}, {"formula": "Ni3Te4", "space_group": "Fd-3m", "share_of_atoms": 0.146, "formation_energy_eV_per_atom": -0.221, "structure_is_by_analogy": true}, {"formula": "ZrTe2", "space_group": "P-3m1", "share_of_atoms": 0.062, "formation_energy_eV_per_atom": -1.065, "structure_is_from": "the Materials Project"}], "energy_above_that_mixture_meV_per_atom": 40}, "structure": {"cell": {"a": 20.423, "b": 4.044, "c": 7.334, "beta": 100.68}, "sites": [["Cu", "4i", 0.0514, 0, 0.1472], ["Ni", "4i", 0.2795, 0, 0.5911], ["Zr", "4i", 0.3505, 0, 0.9568], ["Te", "4i", 0.0755, 0, 0.8147], ["Te", "4i", 0.2528, 0, 0.2311], ["Te", "4i", 0.4074, 0, 0.6406]], "relaxed_in": "r²SCAN", "before_relaxation": {"source": "a calculated one, made by putting other elements into a structure from the Materials Project or the Crystallography Open Database and relaxing it with the learned potential PET-OMat", "space_group": "C2/m", "cell": {"a": 20.255, "b": 4.012, "c": 7.328, "beta": 99.06}, "sites": [["Cu", "4i", 0.0504, 0, 0.1513], ["Ni", "4i", 0.2831, 0, 0.5898], ["Zr", "4i", 0.3483, 0, 0.949], ["Te", "4i", 0.0788, 0, 0.8181], ["Te", "4i", 0.2537, 0, 0.2348], ["Te", "4i", 0.4111, 0, 0.6325]]}}, "notes_on_the_results": {"notes": ["Through its 4 Te, Cu shares edges with 1 Cu and 2 Zr, and corners with 2 Cu (Cu–Te–Cu 102°), 2 Ni and 2 Zr. Through its 4 Te, Ni shares a face with 1 Zr, edges with 2 Ni, and corners with 2 Cu, 2 Ni (Ni–Te–Ni 104°) and 7 Zr. Through its 6 Te, Zr shares a face with 1 Ni, edges with 2 Cu and 4 Zr, and corners with 2 Cu and 7 Ni.", "The formation energy is relative to fcc Cu, ferromagnetic fcc Ni, ω-Zr (lower in r²SCAN than its usual form) and trigonal Te.", "In its magnetic order, a distortion strains the crystal by up to 0.5% and shifts atoms by up to 0.06 Å, which is averaged out in the structure that is given."]}, "run_times": {"relaxation_and_ground_state": ["The learned potential PET-OMat, first guess at the structure, which DFT may not use (12 atoms): 10 s on 4 vCPUs (AMD EPYC).", "r²SCAN single point, 2 runs (12 atoms): 18 s (36 k-points, spin-polarised) and 18 s (135 k-points, light settings) on 4 vCPUs (AMD EPYC).", "r²SCAN single point, 17 runs (spin-polarised): from 10 s (12 atoms, 160 k-points, light settings) to 2.4 min (24 atoms, 168 k-points) on 16 vCPUs (AMD EPYC), summing to 11 min.", "r²SCAN relaxation, 2 runs (spin-polarised): 46 s (12 atoms, 144 k-points, 7 steps) and 92 s (24 atoms, 75 k-points, 5 steps) on 16 vCPUs (AMD EPYC).", "r²SCAN single point, 2 runs (24 atoms, spin-polarised, light settings): 90 s (75 k-points) and 2.5 min (72 k-points) on 16 vCPUs (AMD EPYC).", "r²SCAN single point with band energies (24 atoms, 168 k-points, bands at 229 k-points, spin-polarised): 4.0 min on 16 vCPUs (AMD EPYC).", "r²SCAN single point with density of states (24 atoms, 36 k-points, 288-point k-mesh for the density of states, spin-polarised): 2.1 min on 16 vCPUs (AMD EPYC).", "r²SCAN+SOC single point with density of states (24 atoms, 36 k-points, 288-point k-mesh for the density of states): 5.7 min on 16 vCPUs (AMD EPYC).", "Together these used 7.9 vCPU-hours."]}}